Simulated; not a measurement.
{"formula": "Ba2Nb2O7", "space_group": "Cmc2_1", "property": "shifts of the vibrations at Γ with pressure", "method": {"name": "harmonic modes at Γ, from force constants by perturbation theory in r²SCAN, in cells with 2% less and more volume, with the shape and atoms relaxed", "program": "The DFT code, with our own scripts for the modes and their slopes", "known_error": "In our tests on 14 insulators without moments, half of 62 measured slopes, all under 10 cm⁻¹ per GPa, were met within 0.4, and nine in ten within 1.1."}, "notes": ["A Grüneisen parameter is −d ln ν/d ln V, and a slope is that times the frequency over the bulk modulus, both at zero pressure and 0 K.", "Under 50 cm⁻¹ neither a Grüneisen parameter nor a slope counts as a value, since a small error in the forces can change them much.", "In our tests, two codes' Grüneisen parameters differed by up to 0.15 for lines above 170 cm⁻¹, and mostly by up to 0.4 for those from 90 to 150, and none under 90 was compared. For a line near 90 cm⁻¹ that pressure softens fast, they were −5.9 and −4.4.", "Polar modes are taken at their transverse frequencies.", "The remaining notes are on the crystal's structure and ground state.", "In a wide-gap oxide of Ti, V, Nb, Ta, Mo or W, the gap in r²SCAN is typically 0 to 15% below the measured edge of absorption, by our tests."], "caution": "Some of these results are doubtful; see the notes after them.", "values": {"highest_mode_slope_cm-1_per_GPa": 5.7, "highest_mode_gruneisen_parameter": 0.36, "least_gruneisen_parameter_of_modes_from_50_cm-1": null, "modes": [{"frequency_cm-1": 39, "symmetry": "B2", "allowed_in": "Raman and infrared", "gruneisen_parameter": null, "slope_cm-1_per_GPa": null, "kinetic_energy_and_motion": "Ba 47%, Nb 34%, O 19%"}, {"frequency_cm-1": 40, "symmetry": "A2", "allowed_in": "Raman", "gruneisen_parameter": null, "slope_cm-1_per_GPa": null, "kinetic_energy_and_motion": "Nb 81%, Ba 16%"}, {"frequency_cm-1": 42, "symmetry": "A1", "allowed_in": "Raman and infrared", "gruneisen_parameter": null, "slope_cm-1_per_GPa": null, "kinetic_energy_and_motion": "Ba 64%, O 19%, Nb 17%"}, {"frequency_cm-1": 51, "symmetry": "B1", "allowed_in": "Raman and infrared", "gruneisen_parameter": 3.8, "slope_cm-1_per_GPa": 3.5, "kinetic_energy_and_motion": "Nb 74%, Ba 20%"}, {"frequency_cm-1": 64, "symmetry": "B2", "allowed_in": "Raman and infrared", "gruneisen_parameter": null, "slope_cm-1_per_GPa": null, "kinetic_energy_and_motion": "Ba 64%, Nb 22%"}, {"frequency_cm-1": 64, "symmetry": "A2", "allowed_in": "Raman", "gruneisen_parameter": -3.0, "slope_cm-1_per_GPa": -3.5, "kinetic_energy_and_motion": "Nb 89%"}, {"frequency_cm-1": 65, "symmetry": "A1", "allowed_in": "Raman and infrared", "gruneisen_parameter": 1.2, "slope_cm-1_per_GPa": 1.4, "kinetic_energy_and_motion": "Ba 84%"}, {"frequency_cm-1": 73, "symmetry": "B1", "allowed_in": "Raman and infrared", "gruneisen_parameter": -2.4, "slope_cm-1_per_GPa": -3.2, "kinetic_energy_and_motion": "Nb 52%, Ba 31%, O 17%"}, {"frequency_cm-1": 78, "symmetry": "A1", "allowed_in": "Raman and infrared", "gruneisen_parameter": null, "slope_cm-1_per_GPa": null, "kinetic_energy_and_motion": "Ba 46%, Nb 33%, O 21%"}, {"frequency_cm-1": 80, "symmetry": "B2", "allowed_in": "Raman and infrared", "gruneisen_parameter": -0.3, "slope_cm-1_per_GPa": -0.5, "kinetic_energy_and_motion": "Ba 75%"}, {"frequency_cm-1": 95, "symmetry": "A2", "allowed_in": "Raman", "gruneisen_parameter": 2.6, "slope_cm-1_per_GPa": 4.5, "kinetic_energy_and_motion": "Ba 74%"}, {"frequency_cm-1": 101, "symmetry": "B1", "allowed_in": "Raman and infrared", "gruneisen_parameter": -0.9, "slope_cm-1_per_GPa": -1.6, "kinetic_energy_and_motion": "Ba 53%, Nb 35%"}, {"frequency_cm-1": 104, "symmetry": "A2", "allowed_in": "Raman", "gruneisen_parameter": 1.8, "slope_cm-1_per_GPa": 3.4, "kinetic_energy_and_motion": "Ba 87%"}, {"frequency_cm-1": 113, "symmetry": "A1", "allowed_in": "Raman and infrared", "gruneisen_parameter": 3.6, "slope_cm-1_per_GPa": 7.5, "kinetic_energy_and_motion": "Nb 45%, O 29%, Ba 26%"}, {"frequency_cm-1": 128, "symmetry": "A1", "allowed_in": "Raman and infrared", "gruneisen_parameter": 0.5, "slope_cm-1_per_GPa": 1.1, "kinetic_energy_and_motion": "Ba 50%, O 29%, Nb 20%"}, {"frequency_cm-1": 131, "symmetry": "B2", "allowed_in": "Raman and infrared", "gruneisen_parameter": 1.9, "slope_cm-1_per_GPa": 4.6, "kinetic_energy_and_motion": "Ba 48%, O 28%, Nb 24%"}, {"frequency_cm-1": 136, "symmetry": "B2", "allowed_in": "Raman and infrared", "gruneisen_parameter": 2.2, "slope_cm-1_per_GPa": 5.5, "kinetic_energy_and_motion": "Ba 57%, Nb 27%, O 17%"}, {"frequency_cm-1": 145, "symmetry": "B2", "allowed_in": "Raman and infrared", "gruneisen_parameter": 4.8, "slope_cm-1_per_GPa": 12.6, "kinetic_energy_and_motion": "Nb 40%, O 34%, Ba 26%"}, {"frequency_cm-1": 146, "symmetry": "A1", "allowed_in": "Raman and infrared", "gruneisen_parameter": 4.5, "slope_cm-1_per_GPa": 11.8, "kinetic_energy_and_motion": "Nb 36%, Ba 35%, O 29%"}, {"frequency_cm-1": 146, "symmetry": "B1", "allowed_in": "Raman and infrared", "gruneisen_parameter": -0.6, "slope_cm-1_per_GPa": -1.6, "kinetic_energy_and_motion": "O 61%, Ba 36%"}, {"frequency_cm-1": 163, "symmetry": "A1", "allowed_in": "Raman and infrared", "gruneisen_parameter": 0.9, "slope_cm-1_per_GPa": 2.6, "kinetic_energy_and_motion": "O 53%, Ba 26%, Nb 21%"}, {"frequency_cm-1": 174, "symmetry": "B2", "allowed_in": "Raman and infrared", "gruneisen_parameter": 1.41, "slope_cm-1_per_GPa": 4.5, "kinetic_energy_and_motion": "O 53%, Nb 26%, Ba 21%"}, {"frequency_cm-1": 179, "symmetry": "A1", "allowed_in": "Raman and infrared", "gruneisen_parameter": 2.12, "slope_cm-1_per_GPa": 6.9, "kinetic_energy_and_motion": "O 77%, Nb 17%"}, {"frequency_cm-1": 183, "symmetry": "A2", "allowed_in": "Raman", "gruneisen_parameter": 1.89, "slope_cm-1_per_GPa": 6.3, "kinetic_energy_and_motion": "O 90%"}, {"frequency_cm-1": 225, "symmetry": "A1", "allowed_in": "Raman and infrared", "gruneisen_parameter": 1.23, "slope_cm-1_per_GPa": 5.0, "kinetic_energy_and_motion": "O 85%"}, {"frequency_cm-1": 234, "symmetry": "B2", "allowed_in": "Raman and infrared", "gruneisen_parameter": 1.05, "slope_cm-1_per_GPa": 4.4, "kinetic_energy_and_motion": "O 82%"}, {"frequency_cm-1": 246, "symmetry": "B2", "allowed_in": "Raman and infrared", "gruneisen_parameter": 2.27, "slope_cm-1_per_GPa": 10.1, "kinetic_energy_and_motion": "O 91%"}, {"frequency_cm-1": 255, "symmetry": "B1", "allowed_in": "Raman and infrared", "gruneisen_parameter": 0.94, "slope_cm-1_per_GPa": 4.4, "kinetic_energy_and_motion": "O 93%"}, {"frequency_cm-1": 262, "symmetry": "A2", "allowed_in": "Raman", "gruneisen_parameter": 0.3, "slope_cm-1_per_GPa": 1.4, "kinetic_energy_and_motion": "O 96%"}, {"frequency_cm-1": 274, "symmetry": "B1", "allowed_in": "Raman and infrared", "gruneisen_parameter": 0.71, "slope_cm-1_per_GPa": 3.5, "kinetic_energy_and_motion": "O 95%"}, {"frequency_cm-1": 281, "symmetry": "B2", "allowed_in": "Raman and infrared", "gruneisen_parameter": -0.8, "slope_cm-1_per_GPa": -4.1, "kinetic_energy_and_motion": "O 86%"}, {"frequency_cm-1": 288, "symmetry": "A1", "allowed_in": "Raman and infrared", "gruneisen_parameter": -0.22, "slope_cm-1_per_GPa": -1.1, "kinetic_energy_and_motion": "O 90%"}, {"frequency_cm-1": 289, "symmetry": "A2", "allowed_in": "Raman", "gruneisen_parameter": 1.8, "slope_cm-1_per_GPa": 9.4, "kinetic_energy_and_motion": "O 97%"}, {"frequency_cm-1": 307, "symmetry": "A1", "allowed_in": "Raman and infrared", "gruneisen_parameter": 0.16, "slope_cm-1_per_GPa": 0.9, "kinetic_energy_and_motion": "O 87%"}, {"frequency_cm-1": 308, "symmetry": "B2", "allowed_in": "Raman and infrared", "gruneisen_parameter": -0.09, "slope_cm-1_per_GPa": -0.5, "kinetic_energy_and_motion": "O 78%, Nb 19%"}, {"frequency_cm-1": 314, "symmetry": "A1", "allowed_in": "Raman and infrared", "gruneisen_parameter": -0.09, "slope_cm-1_per_GPa": -0.5, "kinetic_energy_and_motion": "O 90%"}, {"frequency_cm-1": 321, "symmetry": "A2", "allowed_in": "Raman", "gruneisen_parameter": 1.15, "slope_cm-1_per_GPa": 6.7, "kinetic_energy_and_motion": "O 98%"}, {"frequency_cm-1": 330, "symmetry": "A1", "allowed_in": "Raman and infrared", "gruneisen_parameter": -1.76, "slope_cm-1_per_GPa": -10.6, "kinetic_energy_and_motion": "O 80%, Nb 20%"}, {"frequency_cm-1": 331, "symmetry": "B1", "allowed_in": "Raman and infrared", "gruneisen_parameter": 0.93, "slope_cm-1_per_GPa": 5.6, "kinetic_energy_and_motion": "O 98%"}, {"frequency_cm-1": 351, "symmetry": "A2", "allowed_in": "Raman", "gruneisen_parameter": -0.31, "slope_cm-1_per_GPa": -1.9, "kinetic_energy_and_motion": "O 99%"}, {"frequency_cm-1": 358, "symmetry": "B1", "allowed_in": "Raman and infrared", "gruneisen_parameter": 0.38, "slope_cm-1_per_GPa": 2.5, "kinetic_energy_and_motion": "O 100%"}, {"frequency_cm-1": 360, "symmetry": "B2", "allowed_in": "Raman and infrared", "gruneisen_parameter": 0.56, "slope_cm-1_per_GPa": 3.7, "kinetic_energy_and_motion": "O 92%"}, {"frequency_cm-1": 370, "symmetry": "B2", "allowed_in": "Raman and infrared", "gruneisen_parameter": -0.26, "slope_cm-1_per_GPa": -1.8, "kinetic_energy_and_motion": "O 76%, Nb 24%"}, {"frequency_cm-1": 370, "symmetry": "A1", "allowed_in": "Raman and infrared", "gruneisen_parameter": -0.14, "slope_cm-1_per_GPa": -0.9, "kinetic_energy_and_motion": "O 81%, Nb 18%"}, {"frequency_cm-1": 391, "symmetry": "B2", "allowed_in": "Raman and infrared", "gruneisen_parameter": -0.55, "slope_cm-1_per_GPa": -3.9, "kinetic_energy_and_motion": "O 72%, Nb 27%"}, {"frequency_cm-1": 403, "symmetry": "A1", "allowed_in": "Raman and infrared", "gruneisen_parameter": 0.77, "slope_cm-1_per_GPa": 5.6, "kinetic_energy_and_motion": "O 85%"}, {"frequency_cm-1": 420, "symmetry": "B2", "allowed_in": "Raman and infrared", "gruneisen_parameter": 0.62, "slope_cm-1_per_GPa": 4.7, "kinetic_energy_and_motion": "O 90%"}, {"frequency_cm-1": 437, "symmetry": "B2", "allowed_in": "Raman and infrared", "gruneisen_parameter": 0.63, "slope_cm-1_per_GPa": 5.0, "kinetic_energy_and_motion": "O 94%"}, {"frequency_cm-1": 438, "symmetry": "A1", "allowed_in": "Raman and infrared", "gruneisen_parameter": 0.42, "slope_cm-1_per_GPa": 3.4, "kinetic_energy_and_motion": "O 80%, Nb 20%"}, {"frequency_cm-1": 450, "symmetry": "A2", "allowed_in": "Raman", "gruneisen_parameter": -0.17, "slope_cm-1_per_GPa": -1.4, "kinetic_energy_and_motion": "O 100%; stretches Nb–O"}, {"frequency_cm-1": 457, "symmetry": "B1", "allowed_in": "Raman and infrared", "gruneisen_parameter": 0.21, "slope_cm-1_per_GPa": 1.8, "kinetic_energy_and_motion": "O 100%; stretches Nb–O"}, {"frequency_cm-1": 481, "symmetry": "A2", "allowed_in": "Raman", "gruneisen_parameter": -0.1, "slope_cm-1_per_GPa": -0.9, "kinetic_energy_and_motion": "O 100%; stretches Nb–O"}, {"frequency_cm-1": 494, "symmetry": "B1", "allowed_in": "Raman and infrared", "gruneisen_parameter": 0.01, "slope_cm-1_per_GPa": 0.1, "kinetic_energy_and_motion": "O 100%; stretches Nb–O"}, {"frequency_cm-1": 532, "symmetry": "B2", "allowed_in": "Raman and infrared", "gruneisen_parameter": null, "slope_cm-1_per_GPa": null, "kinetic_energy_and_motion": "O 87%; stretches Nb–O"}, {"frequency_cm-1": 578, "symmetry": "A1", "allowed_in": "Raman and infrared", "gruneisen_parameter": -1.51, "slope_cm-1_per_GPa": -15.9, "kinetic_energy_and_motion": "O 90%; stretches Nb–O"}, {"frequency_cm-1": 613, "symmetry": "A1", "allowed_in": "Raman and infrared", "gruneisen_parameter": -1.08, "slope_cm-1_per_GPa": -12.0, "kinetic_energy_and_motion": "O 88%; stretches Nb–O"}, {"frequency_cm-1": 662, "symmetry": "B2", "allowed_in": "Raman and infrared", "gruneisen_parameter": -1.09, "slope_cm-1_per_GPa": -13.1, "kinetic_energy_and_motion": "O 88%; stretches Nb–O"}, {"frequency_cm-1": 690, "symmetry": "A1", "allowed_in": "Raman and infrared", "gruneisen_parameter": 0.78, "slope_cm-1_per_GPa": 9.8, "kinetic_energy_and_motion": "O 85%; stretches Nb–O"}, {"frequency_cm-1": 728, "symmetry": "B2", "allowed_in": "Raman and infrared", "gruneisen_parameter": 0.91, "slope_cm-1_per_GPa": 12.0, "kinetic_energy_and_motion": "O 85%; stretches Nb–O"}, {"frequency_cm-1": 783, "symmetry": "B2", "allowed_in": "Raman and infrared", "gruneisen_parameter": -0.41, "slope_cm-1_per_GPa": -5.8, "kinetic_energy_and_motion": "O 93%; stretches Nb–O"}, {"frequency_cm-1": 819, "symmetry": "A1", "allowed_in": "Raman and infrared", "gruneisen_parameter": -0.22, "slope_cm-1_per_GPa": -3.2, "kinetic_energy_and_motion": "O 89%; stretches Nb–O"}, {"frequency_cm-1": 857, "symmetry": "B2", "allowed_in": "Raman and infrared", "gruneisen_parameter": 0.34, "slope_cm-1_per_GPa": 5.3, "kinetic_energy_and_motion": "O 91%; stretches Nb–O"}, {"frequency_cm-1": 862, "symmetry": "A1", "allowed_in": "Raman and infrared", "gruneisen_parameter": 0.36, "slope_cm-1_per_GPa": 5.7, "kinetic_energy_and_motion": "O 90%; stretches Nb–O"}], "bulk_modulus_GPa": 55, "percent_change_of_axes_for_1_percent_of_volume": {"a": -0.14, "b": 0.51, "c": 0.64}}, "structure": {"cell": {"a": 4.018, "b": 27.277, "c": 6.019}, "sites": [["Ba", "4a", 0, 0.0514, 0], ["Ba", "4a", 0, 0.2008, 0.4276], ["Nb", "4a", 0, 0.3364, 0.451], ["Nb", "4a", 0, 0.4389, 0.9934], ["O", "4a", 0, 0.0531, 0.5242], ["O", "4a", 0, 0.1527, 0.9833], ["O", "4a", 0, 0.2873, 0.6632], ["O", "4a", 0, 0.2968, 0.2116], ["O", "4a", 0, 0.3906, 0.7828], ["O", "4a", 0, 0.403, 0.2788], ["O", "4a", 0, 0.4941, 0.7899]], "relaxed_in": "r²SCAN", "starting_structure": "a guess, made by putting other elements into another crystal's structure, and relaxing or resizing it with learned potentials"}, "ground_state": {"method": "r²SCAN", "program": "dft", "energy_above_hull_meV_per_atom": 10, "magnetic_order": "none"}, "notes_on_the_results": {"notes": ["The lines at 39, 64, 78 and 532 cm⁻¹ move too unevenly on the two sides to have a single slope. Squeezing and stretching give Grüneisen parameters of 8.15 and 2.86 at 39 cm⁻¹; 5.47 and 2.31 at 64 cm⁻¹; 11.97 and 5.69 at 78 cm⁻¹; 0.68 and 0.34 at 532 cm⁻¹. Any other figure for such a line is the mean of the two sides', and counts as no value.", "A separate calculation of its harmonic spectrum, by frozen waves, found no imaginary mode at its own wavevectors."]}, "run_times": {"this_property": ["r²SCAN relaxation in a fixed cell, 8 runs (22 atoms, 120 k-points): from 40 s (5 steps) to 61 s (8 steps) on 16 vCPUs (AMD EPYC), summing to 6.5 min.", "r²SCAN DFPT Γ-point phonons with their ground state, 3 runs (22 atoms, 40 k-points): 55 to 62 s each on 16 vCPUs (AMD EPYC), summing to 3.0 min.", "Together these used 2.5 vCPU-hours."]}}